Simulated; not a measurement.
{"material": "amorphous Al₅₀Ca₅₀ oxide", "family": "silicate glasses and oxynitrides", "design": {"base": "Al", "second": "Ca", "second_percent": 50, "third": null, "third_percent": 0, "fourth": null, "fourth_percent": 0, "nitrogen": 0}, "nominal_atomic_percent": {"Al": 22.22, "Ca": 22.22, "O": 55.56}, "method": "One cell of this glass, which learned potentials quenched from the melt and DFT then relaxed. One cell's values scatter about the glass's. Springs kept the hot anions from pairing. So fast a quench leaves more disorder than a real glass has, and the composition may really crystallise or unmix. VASP then calculated the cells in r²SCAN+rVV10 at one k-point, without spin. A cell counts as relaxed if no force is over 0.15 eV/Å. A learned potential proposes how the ions follow a strain or a field, and directions in which it slides are pinned. That can leave one cell's modulus a fifth too high. The moduli are Voigt's averages, an upper bound. Neighbours are counted within 1.32 times the cation's usual distance to its three nearest anions, and their means are over the cations. The mean bond length averages each kind of bond's median. The formation energy is from the elements' crystals and molecules, whose runs had their own cutoff and k-meshes, with no correction. The electrons' responses are plain r²SCAN's. The spectrum is of independent electrons on a finer mesh, with the empty bands raised by HSE06's shift. Tauc's line is fitted where α is 30,000 to 200,000 per cm, and no gap is given where it ends well below the cells' lowest transitions. The index is at 633 nm, from ε∞ in a finite field, with that spectrum's dispersion.", "check_against_measurements": {"summary": "Against measurements on dense films and bulk glasses of oxides and oxynitrides, this method's mean error, and its root-mean-square error in a change, were: density 1% low and 5% (45 cases); Young's modulus 18% low and 21% (29 cases); index 1% high and 3% (34 cases); dielectric constant κ 3% low and 37% (76 cases); Tauc gap 13% low and 23% (31 cases, and 1 with no value). Over amorphous materials of all sorts, they were 1% high and 2% for 50 bond lengths, and 1% high and 13% for 53 coordination numbers. No formation energy or thermal conductivity was compared.", "properties": {"density": {"bar": "met", "least_change_taken_as_resolved": "12%"}, "Young's modulus": {"bar": "missed, with an error in a change of 21% (23% among films), against a bar of 11% and 64% for predicting no change", "least_change_taken_as_resolved": "26%"}, "refractive index": {"bar": "missed, with an error in a change of 4.1% among films, against a bar of 3.5% and 19% for predicting no change", "least_change_taken_as_resolved": "7%"}, "dielectric constant κ": {"bar": "missed, with an error in a change of 37% (45% among films), against a bar of 15% and 90% for predicting no change", "least_change_taken_as_resolved": "45%"}, "Tauc gap": {"bar": "missed, with an error in a change of 23%, against a bar of 9% and 39% for predicting no change", "least_change_taken_as_resolved": "26%"}, "mean bond length": {"bar": "missed, with an error in a change of 2.7% among films, against a bar of 2% and 22% for predicting no change", "least_change_taken_as_resolved": "4%"}, "mean coordination number": {"bar": "missed, with an error in a change of 13% (15% among films), against a bar of 10% and 69% for predicting no change", "least_change_taken_as_resolved": "17%"}}}, "atoms_in_the_cell": {"Al": 22, "Ca": 22, "O": 55}, "density_g_per_cm3": 2.884, "youngs_modulus_gpa": 88.47, "mean_coordination": 4.818, "mean_bond_length_angstrom": 2.111, "formation_energy_ev_per_atom": -3.26, "static_dielectric_constant": 10.618, "refractive_index": 1.701, "tauc_gap_ev": 5.065, "bulk_modulus_gpa": 69.533, "shear_modulus_gpa": 34.346, "electronic_dielectric_constant": 2.832, "hse06_gap_between_levels_at_gamma_ev": 4.669, "failures": [], "structure_from_the_learned_potential": {"cubic_cell_side_angstrom": 11.093, "positions_angstrom": {"Al": [[6.769, 5.118, 0.725], [6.411, 7.814, 10.201], [10.675, 10.794, 0.42], [3.671, 1.395, 0.609], [9.667, 2.37, 1.398], [4.262, 5.355, 2.862], [10.604, 9.672, 9.374], [0.02, 0.604, 3.358], [3.738, 7.212, 8.504], [6.064, 2.514, 10.068], [5.169, 9.855, 1.343], [2.086, 1.881, 6.22], [4.262, 8.253, 3.967], [4.012, 2.259, 3.699], [1.209, 9.164, 4.372], [8.637, 5.414, 6.501], [1.274, 6.835, 2.175], [0.904, 7.048, 9.979], [10.595, 5.826, 4.401], [6.379, 1.632, 2.082], [0.229, 4.287, 10.521], [9.467, 8.126, 5.636]], "Ca": [[6.205, 5.156, 8.334], [9.037, 6.885, 9.018], [6.192, 8.023, 6.628], [3.641, 10.329, 6.078], [3.2, 5.291, 5.641], [7.754, 10.915, 0.127], [2.113, 9.579, 1.279], [1.573, 3.696, 2.308], [8.899, 2.934, 9.505], [1.263, 7.639, 6.946], [7.591, 10.779, 7.789], [5.572, 1.874, 6.661], [8.866, 2.405, 4.476], [3.378, 6.006, 0.176], [2.916, 3.61, 9.047], [10.567, 0.026, 6.126], [7.187, 6.247, 3.92], [3.684, 10.764, 9.077], [7.299, 10.663, 4.447], [9.455, 6.032, 1.232], [0.827, 1.202, 9.115], [0.198, 4.055, 6.831]], "O": [[9.532, 4.564, 5.202], [4.846, 6.553, 3.996], [9.563, 9.563, 10.842], [3.68, 3.992, 3.806], [11.075, 8.881, 5.627], [4.871, 6.984, 9.847], [5.392, 1.996, 0.573], [0.977, 8.343, 2.892], [3.905, 10.738, 0.463], [1.837, 4.304, 0.084], [9.556, 0.281, 4.097], [1.249, 10.912, 4.394], [0.861, 10.386, 10.337], [10.699, 5.932, 10.295], [2.714, 5.926, 2.34], [5.746, 2.088, 3.619], [2.443, 3.513, 6.879], [6.358, 10.942, 2.089], [2.167, 0.579, 7.424], [0.163, 3.352, 9.047], [7.648, 1.255, 6.057], [8.545, 4.656, 8.064], [10.834, 2.287, 2.734], [8.174, 9.219, 5.98], [0.054, 8.118, 8.877], [0.934, 5.835, 5.458], [3.204, 8.768, 7.976], [0.364, 2.097, 5.811], [3.537, 1.523, 5.22], [5.125, 5.19, 1.357], [4.446, 6.267, 7.241], [0.07, 5.636, 2.699], [6.976, 3.95, 10.514], [2.746, 8.468, 4.942], [2.864, 1.685, 10.191], [7.451, 6.556, 10.93], [5.411, 9.222, 4.848], [7.749, 5.104, 2.166], [1.503, 7.44, 0.478], [7.027, 5.893, 6.116], [9.874, 1.2, 0.072], [2.247, 6.355, 9.057], [9.994, 3.825, 0.488], [3.118, 1.88, 2.205], [7.187, 8.189, 8.679], [6.189, 9.209, 0.09], [9.658, 6.831, 6.844], [8.063, 2.02, 1.975], [10.03, 10.884, 8.297], [5.14, 3.147, 8.692], [4.146, 8.799, 2.296], [0.352, 10.815, 1.903], [5.302, 10.958, 7.49], [9.345, 7.107, 4.182], [7.234, 1.297, 9.576]]}}, "structure_relaxed_by_dft": {"cubic_cell_side_angstrom": 11.069, "positions_angstrom": {"Al": [[6.762, 5.091, 0.737], [6.408, 7.778, 10.186], [10.66, 10.772, 0.412], [3.652, 1.388, 0.6], [9.643, 2.374, 1.399], [4.255, 5.333, 2.864], [10.584, 9.651, 9.338], [0.019, 0.606, 3.347], [3.737, 7.186, 8.489], [6.045, 2.505, 10.04], [5.161, 9.826, 1.333], [2.06, 1.864, 6.204], [4.249, 8.229, 3.955], [3.992, 2.238, 3.691], [1.204, 9.151, 4.366], [8.617, 5.403, 6.476], [1.273, 6.824, 2.173], [0.909, 7.042, 9.956], [10.577, 5.812, 4.382], [6.361, 1.627, 2.077], [0.229, 4.285, 10.504], [9.452, 8.115, 5.631]], "Ca": [[6.2, 5.153, 8.315], [9.031, 6.854, 8.994], [6.166, 8.014, 6.616], [3.632, 10.309, 6.062], [3.194, 5.257, 5.635], [7.744, 10.896, 0.131], [2.11, 9.558, 1.269], [1.573, 3.691, 2.304], [8.877, 2.923, 9.481], [1.278, 7.615, 6.925], [7.569, 10.777, 7.773], [5.541, 1.883, 6.638], [8.859, 2.412, 4.478], [3.373, 6.001, 0.187], [2.909, 3.62, 9.022], [10.507, 0.022, 6.111], [7.165, 6.292, 3.904], [3.659, 10.733, 9.051], [7.276, 10.659, 4.439], [9.432, 6.027, 1.23], [0.823, 1.208, 9.089], [0.183, 4.053, 6.824]], "O": [[9.522, 4.557, 5.187], [4.834, 6.533, 3.999], [9.546, 9.541, 10.808], [3.668, 3.97, 3.802], [11.057, 8.868, 5.629], [4.868, 6.95, 9.833], [5.372, 1.991, 0.571], [0.97, 8.33, 2.888], [3.902, 10.708, 0.448], [1.835, 4.301, 0.095], [9.523, 0.278, 4.072], [1.241, 10.899, 4.395], [0.868, 10.366, 10.3], [10.681, 5.929, 10.281], [2.711, 5.911, 2.344], [5.724, 2.051, 3.623], [2.421, 3.494, 6.865], [6.347, 10.912, 2.083], [2.155, 0.565, 7.408], [0.166, 3.355, 9.029], [7.635, 1.27, 6.056], [8.53, 4.641, 8.041], [10.813, 2.291, 2.733], [8.158, 9.21, 5.971], [0.062, 8.098, 8.842], [0.943, 5.824, 5.437], [3.21, 8.744, 7.957], [0.33, 2.087, 5.817], [3.516, 1.516, 5.215], [5.114, 5.164, 1.357], [4.44, 6.24, 7.225], [0.072, 5.619, 2.686], [6.962, 3.937, 10.491], [2.742, 8.454, 4.934], [2.855, 1.689, 10.155], [7.447, 6.53, 10.921], [5.409, 9.2, 4.825], [7.737, 5.102, 2.185], [1.513, 7.43, 0.477], [7.013, 5.892, 6.087], [9.851, 1.203, 0.072], [2.245, 6.331, 9.036], [9.962, 3.825, 0.485], [3.096, 1.858, 2.199], [7.166, 8.119, 8.65], [6.196, 9.178, 0.091], [9.644, 6.811, 6.827], [8.039, 2.031, 1.972], [9.995, 10.874, 8.28], [5.132, 3.142, 8.66], [4.137, 8.766, 2.282], [0.37, 10.804, 1.892], [5.288, 10.935, 7.469], [9.333, 7.102, 4.174], [7.216, 1.288, 9.555]]}}, "run_times": ["melt and quench on the learned potential PET-MAD-S 1.6 (with VASP's single points, to correct its pressure), 6 runs (99 atoms): 4,190 to 4,782 s each on 4 vCPUs (AMD EPYC, Intel Xeon).", "r²SCAN+rVV10 relaxation in VASP, 6 runs (99 atoms): 331 to 634 s each on 16 vCPUs (AMD EPYC, Intel Xeon).", "r²SCAN response to a field in VASP, 4 runs (99 atoms): 925 to 1,681 s each on 16 vCPUs (AMD EPYC, Intel Xeon).", "r²SCAN+rVV10 force constants in VASP, 4 runs (99 atoms): 485 to 821 s each on 16 vCPUs (AMD EPYC, Intel Xeon).", "r²SCAN+rVV10 elastic constants in VASP, 6 runs (99 atoms): 1,034 to 1,392 s each on 16 vCPUs (AMD EPYC, Intel Xeon).", "HSE06 levels in VASP, 4 runs (99 atoms): 122 to 273 s each on 16 vCPUs (AMD EPYC, Intel Xeon).", "r²SCAN optical spectrum in VASP, 4 runs (99 atoms): 577 to 726 s each on 16 vCPUs (AMD EPYC, Intel Xeon)."]}